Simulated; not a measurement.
{"formula": "Na2BaMnF6", "space_group": "R3", "property": "effective masses", "method": {"name": "r²SCAN+U without spin–orbit coupling or phonons, as the bare bands' conductivity masses, averaged over each edge's carriers at 300 K", "program": "The DFT code and BoltzTraP2 26.3.1"}, "notes": ["A carrier's mass is the harmonic mean over directions.", "The distance to the next band is the least at one k-point, among the states within 0.1 eV of the edge.", "A density-of-states mass is that of one band with both spins which would hold as many carriers.", "The moments are held in their order, which a real crystal may have lost at 300 K. Another order, even of nearly the same energy, can halve or double a heavy mass.", "Values are capped at 50 mₑ. A heavier mass is only rough, and the interpolation's noise can make it far too light.", "These masses can depend strongly on the U, and with the same U two codes differed by a quarter in one of our tests. Real carriers in such a crystal may hop as small polarons, which are left out.", "Coordinates of k are in the reciprocal axes of the conventional cell.", "The remaining notes are on the crystal's structure and ground state.", "In our tests on five chlorides and bromides, the gap in r²SCAN with a U was up to 1.5 eV too narrow. We have tested no fluoride, whose gap may be several eV too narrow.", "r²SCAN+U can choose the wrong magnetic order, or give one to a crystal that really has none."], "caution": "Some of these results are doubtful; see the notes after them.", "structure": {"cell": {"a": 5.818, "c": 15.333}, "sites": [["Na", "3a", 0, 0, 0], ["Na", "3a", 0, 0, 0.4871], ["Ba", "3a", 0, 0, 0.2186], ["Mn", "3a", 0, 0, 0.6954], ["F", "9b", 0.0191, 0.6811, 0.7562], ["F", "9b", 0.0361, 0.4334, 0.2652]], "relaxed_in": "r²SCAN+U (U = 1.7 eV on Mn)", "starting_structure": "a calculated one from the Alexandria database"}, "values": {"electron_mass_mₑ": 0.56, "electron_masses_by_direction_mₑ": {"in the ab plane": 0.58, "along c": 0.52}, "electron_density_of_states_mass_mₑ": 0.35, "effective_density_of_conduction_states_at_300_K_per_cm3": 5.1e+18, "conduction_bottom_at": "Γ", "distance_to_the_next_conduction_band_of_its_spin_eV": 2.59, "distance_to_the_conduction_bottom_of_the_other_spin_eV": 0.41, "hole_mass_mₑ": "over 50", "hole_masses_by_direction_mₑ": {"in the ab plane": "over 50", "along c": "over 50"}, "hole_density_of_states_mass_mₑ": 23, "effective_density_of_valence_states_at_300_K_per_cm3": 2.7e+21, "valence_top_at": "near k = (0, 0, 1.07)", "distance_to_the_next_valence_band_of_its_spin_eV": 0.0, "distance_to_the_valence_top_of_the_other_spin_eV": 2.6}, "ground_state": {"method": "r²SCAN+U", "program": "dft", "energy_above_hull_meV_per_atom": 61, "magnetic_order": "ferromagnetic", "kind_of_order_is_decided_in_this_method": false}, "notes_on_the_results": {"notes": ["Holes, whose edge lies at a point near k = (0, 0, 1.07): 96 mₑ in the ab plane and 78 along c, with a harmonic mean of 89. Their density-of-states mass, that of one band with both spins which would hold as many carriers as all their valleys do, is 22.6 mₑ. At the edge's own wavevector, the next band of its spin lies 0.03 eV lower. Among the states within 0.1 eV of the edge, that vertical distance falls to zero. The other spin's edge lies about 2.60 eV lower.", "The remaining notes are on the crystal's structure and ground state.", "The magnetic order is undecided, since the lowest states are too close to rank with confidence.", "The gap depends on the order: in r²SCAN+U and on the same k-points, another state, with opposed spins and no net moment, has a gap that is 0.20 eV wider."], "on_the_method": {"known_error": "We have no test on magnets or on bands as narrow as its holes', whose masses depend strongly on the functional and the U, and whose real carriers often hop as small polarons."}}, "run_times": {"this_property": ["r²SCAN+U single point with band energies, 6 runs (10 atoms, 400 k-points, spin-polarised): from 29 s (bands at 94 k-points) to 93 s (bands at 320 k-points) on 16 vCPUs (Intel Xeon), summing to 5.2 min.", "BoltzTraP2, band interpolation and Boltzmann transport (10 atoms, 4 bands, 195 irreducible k-points): 5 s on 4 vCPUs (Intel Xeon).", "Together these used 84 vCPU-minutes."]}}